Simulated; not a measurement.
{"material": "amorphous Hf₂Sc₂O₇ on monolayer WS₂", "family": "amorphous insulators on monolayer channels", "design": {"channel": "WS2", "host": "Sc", "guest": "Hf", "share": 0.5, "nitrogen": 0}, "what": "one cell of amorphous Hf₂Sc₂O₇", "formula": "Hf18Sc18O63", "method": "Quenched from the melt with the learned potential PET-MAD, which also gave the vibrations, and relaxed with its cell in r²SCAN (our DFT code). The gap with vibrations is from one snapshot, so its difference from the gap at rest is noisy. A gap is at Γ. It passes over one filled level for every 20 anions, and up to as many empty ones that are spread over fewer than ten atoms. The optical permittivity is from r²SCAN in VASP.", "check_against_measurements": {"summary": "This method failed its check, against 20 barriers for holes by photoemission on MoS₂ and WS₂ of one or more layers. A change of insulator was 1.31 eV off (root mean square), where 0.5 was allowed and predicting no change gives 1.28. The values were 1.0 eV off, and the worst, one each of TiO₂ and ZnO, 2.5 eV. Three changes of channel on silica were 0.95 eV off, against 0.57. Six conduction edges by internal photoemission were from 0.4 eV too low to 1.4 eV too high. These figures are from before hydrogen was tethered to the anions in the melt. The channel's gap, which the barrier for electrons subtracts, is unchecked, as are the density, the permittivity and the bonds.", "properties": {}}, "caveats": ["By our own rule, a cell is partly crystallised if its cations' strongest Bragg peak is over half a perfect crystal's. Glassy ones have 0.15 to 0.4 of it, and some lie between.", "The hybrid's gaps of these glasses can miss those of real films by about 2 eV either way. Silica's is 9.9 eV against a measured 8.9 (Afanas'ev and Stesmans, 2000)."], "quench_ps": 14.1, "partly_crystallised": false, "density_g_cm3": 6.116, "optical_permittivity_zz": 3.925, "gap_ev": {"r2scan": 4.497, "hse06": 5.71, "dielectric_dependent_pbe0": 6.527, "dielectric_dependent_pbe0_with_vibrations": 6.123}, "cations": {"Hf": {"anions_around": 6.056, "median_bond_angstrom": 2.082}, "Sc": {"anions_around": 6.167, "median_bond_angstrom": 2.149}}, "largest_force_left_ev_angstrom": 0.049, "structure_from_learned_potential": {"lattice_angstrom": [[11.111, 0.0, 0.0], [0.0, 11.111, 0.0], [0.0, 0.0, 11.111]], "sites_fractional": [["Sc", 0.3336, 0.8682, 0.8442], ["Sc", 0.8028, 0.3549, 0.242], ["O", 0.5758, 0.1702, 0.9291], ["Hf", 0.2987, 0.6026, 0.3733], ["Hf", 0.6634, 0.6643, 0.1255], ["O", 0.7196, 0.2381, 0.6878], ["Sc", 0.8695, 0.095, 0.3515], ["Hf", 0.0094, 0.8688, 0.1138], ["O", 0.7024, 0.8356, 0.0879], ["O", 0.0466, 0.131, 0.3555], ["Sc", 0.3062, 0.6758, 0.0524], ["O", 0.1448, 0.9131, 0.2323], ["O", 0.5114, 0.9791, 0.1339], ["Hf", 0.6822, 0.0123, 0.1454], ["O", 0.4294, 0.9263, 0.3788], ["O", 0.0619, 0.0551, 0.0437], ["O", 0.255, 0.7572, 0.4541], ["Sc", 0.1424, 0.0932, 0.2048], ["O", 0.3135, 0.0784, 0.179], ["O", 0.2034, 0.5335, 0.5474], ["Hf", 0.3505, 0.8863, 0.5451], ["Sc", 0.8523, 0.9629, 0.6103], ["O", 0.9047, 0.5144, 0.8027], ["O", 0.7192, 0.9829, 0.7505], ["O", 0.1621, 0.2817, 0.4737], ["O", 0.3624, 0.6813, 0.8688], ["O", 0.3447, 0.7042, 0.2295], ["O", 0.5742, 0.8108, 0.8622], ["Hf", 0.6025, 0.3172, 0.0308], ["O", 0.0431, 0.7066, 0.607], ["Sc", 0.1424, 0.3648, 0.6265], ["O", 0.1644, 0.9473, 0.8384], ["Hf", 0.6005, 0.8525, 0.6889], ["O", 0.7875, 0.2949, 0.9563], ["Hf", 0.2646, 0.6083, 0.7119], ["Sc", 0.555, 0.5662, 0.5649], ["Sc", 0.0754, 0.3259, 0.322], ["Sc", 0.0896, 0.118, 0.5355], ["O", 0.1188, 0.7143, 0.0979], ["Hf", 0.086, 0.836, 0.4844], ["O", 0.1799, 0.279, 0.1884], ["O", 0.6873, 0.207, 0.1555], ["Sc", 0.8239, 0.6212, 0.668], ["Sc", 0.0178, 0.5627, 0.4774], ["Hf", 0.5935, 0.8597, 0.3941], ["Sc", 0.0796, 0.4976, 0.9007], ["O", 0.9232, 0.9082, 0.4293], ["O", 0.6644, 0.7201, 0.306], ["O", 0.8939, 0.7223, 0.183], ["O", 0.5053, 0.7696, 0.5406], ["O", 0.035, 0.7026, 0.3593], ["O", 0.7776, 0.2654, 0.3934], ["O", 0.0286, 0.9407, 0.637], ["O", 0.9331, 0.2473, 0.1979], ["O", 0.9543, 0.504, 0.0478], ["O", 0.5074, 0.6356, 0.0494], ["Sc", 0.3394, 0.9016, 0.2066], ["Hf", 0.0438, 0.8144, 0.7778], ["O", 0.7073, 0.4725, 0.1282], ["O", 0.2237, 0.5025, 0.0273], ["Sc", 0.7686, 0.8487, 0.9134], ["O", 0.0907, 0.3032, 0.9412], ["O", 0.8484, 0.6393, 0.4923], ["O", 0.6487, 0.6667, 0.7023], ["O", 0.9372, 0.4659, 0.3142], ["O", 0.2801, 0.163, 0.9368], ["O", 0.4422, 0.5536, 0.7044], ["O", 0.4296, 0.2965, 0.0744], ["O", 0.615, 0.4535, 0.9018], ["O", 0.7079, 0.4679, 0.5809], ["O", 0.9689, 0.4087, 0.5757], ["O", 0.1333, 0.1937, 0.6959], ["O", 0.7338, 0.6517, 0.9504], ["O", 0.9265, 0.1292, 0.8505], ["O", 0.4427, 0.9446, 0.6962], ["O", 0.1609, 0.5056, 0.3002], ["O", 0.2608, 0.7947, 0.6838], ["Hf", 0.0295, 0.5913, 0.1912], ["Hf", 0.8041, 0.4803, 0.944], ["O", 0.2064, 0.9827, 0.4986], ["O", 0.8855, 0.0009, 0.1845], ["O", 0.9543, 0.8434, 0.9425], ["O", 0.7065, 0.8778, 0.5351], ["Hf", 0.1114, 0.1263, 0.8617], ["O", 0.3259, 0.8604, 0.0249], ["Hf", 0.7392, 0.1482, 0.835], ["Hf", 0.8068, 0.3203, 0.5609], ["Sc", 0.9048, 0.1483, 0.0475], ["Hf", 0.5412, 0.6229, 0.8609], ["O", 0.4496, 0.5373, 0.4264], ["O", 0.8959, 0.1277, 0.5431], ["O", 0.857, 0.7931, 0.7396], ["O", 0.768, 0.0295, 0.9832], ["Hf", 0.2471, 0.3246, 0.0355], ["O", 0.1255, 0.6629, 0.8343], ["O", 0.2033, 0.4496, 0.7749], ["Sc", 0.4189, 0.1077, 0.0391], ["Sc", 0.8497, 0.755, 0.3604], ["O", 0.6969, 0.9914, 0.3267]]}, "structure_after_r2scan": {"lattice_angstrom": [[11.134, -0.085, -0.102], [-0.085, 10.841, 0.128], [-0.102, 0.128, 11.316]], "sites_fractional": [["Sc", 0.332, 0.8704, 0.8365], ["Sc", 0.8002, 0.3527, 0.2424], ["O", 0.5782, 0.158, 0.9347], ["Hf", 0.2956, 0.6025, 0.375], ["Hf", 0.6568, 0.6629, 0.1264], ["O", 0.718, 0.2305, 0.6846], ["Sc", 0.8748, 0.0917, 0.3506], ["Hf", 0.0135, 0.8722, 0.1068], ["O", 0.7019, 0.8351, 0.0823], ["O", 0.0522, 0.1283, 0.3556], ["Sc", 0.3095, 0.6772, 0.05], ["O", 0.1503, 0.9086, 0.2258], ["O", 0.5167, 0.9761, 0.1488], ["Hf", 0.6887, 0.0104, 0.1434], ["O", 0.4325, 0.9325, 0.3796], ["O", 0.0659, 0.0558, 0.0429], ["O", 0.255, 0.7611, 0.449], ["Sc", 0.145, 0.0916, 0.2079], ["O", 0.3145, 0.0796, 0.1717], ["O", 0.1996, 0.5372, 0.5497], ["Hf", 0.3527, 0.8894, 0.5404], ["Sc", 0.8524, 0.9657, 0.6145], ["O", 0.9038, 0.5209, 0.8104], ["O", 0.7222, 0.9803, 0.7562], ["O", 0.1436, 0.2946, 0.4773], ["O", 0.3606, 0.6846, 0.867], ["O", 0.3464, 0.7035, 0.2279], ["O", 0.5745, 0.8101, 0.8584], ["Hf", 0.6024, 0.311, 0.0298], ["O", 0.0329, 0.6996, 0.6118], ["Sc", 0.1294, 0.3691, 0.6311], ["O", 0.1629, 0.9445, 0.8385], ["Hf", 0.6013, 0.8518, 0.6871], ["O", 0.7891, 0.295, 0.9556], ["Hf", 0.2622, 0.6075, 0.7143], ["Sc", 0.5491, 0.5632, 0.57], ["Sc", 0.0756, 0.3271, 0.3165], ["Sc", 0.0891, 0.1195, 0.5367], ["O", 0.1214, 0.7121, 0.0949], ["Hf", 0.0869, 0.8325, 0.4948], ["O", 0.1849, 0.2802, 0.1905], ["O", 0.694, 0.2068, 0.1564], ["Sc", 0.8253, 0.6162, 0.6621], ["Sc", 0.0064, 0.5607, 0.4754], ["Hf", 0.5938, 0.8604, 0.3938], ["Sc", 0.0805, 0.4961, 0.9073], ["O", 0.9271, 0.9123, 0.4367], ["O", 0.6606, 0.7219, 0.3017], ["O", 0.8968, 0.7271, 0.1826], ["O", 0.5062, 0.767, 0.5392], ["O", 0.0332, 0.7066, 0.3635], ["O", 0.7747, 0.2606, 0.3915], ["O", 0.03, 0.942, 0.6394], ["O", 0.9349, 0.2495, 0.1995], ["O", 0.9563, 0.5029, 0.0522], ["O", 0.5027, 0.6318, 0.0466], ["Sc", 0.3428, 0.9003, 0.2104], ["Hf", 0.0386, 0.8113, 0.7795], ["O", 0.7073, 0.4728, 0.1275], ["O", 0.2346, 0.4995, 0.0211], ["Sc", 0.7686, 0.8488, 0.9116], ["O", 0.0883, 0.2981, 0.9504], ["O", 0.842, 0.6463, 0.4861], ["O", 0.6492, 0.6627, 0.7036], ["O", 0.9361, 0.466, 0.3178], ["O", 0.2822, 0.1632, 0.9311], ["O", 0.4382, 0.5524, 0.7093], ["O", 0.4335, 0.2895, 0.0725], ["O", 0.6145, 0.45, 0.9026], ["O", 0.7026, 0.4659, 0.5776], ["O", 0.9535, 0.4182, 0.5891], ["O", 0.1329, 0.1943, 0.6964], ["O", 0.7289, 0.6533, 0.9537], ["O", 0.9277, 0.1324, 0.8463], ["O", 0.4438, 0.9438, 0.6918], ["O", 0.1609, 0.5076, 0.2956], ["O", 0.2556, 0.7957, 0.6747], ["Hf", 0.0265, 0.5952, 0.1934], ["Hf", 0.8053, 0.4851, 0.9481], ["O", 0.2078, 0.9866, 0.5002], ["O", 0.8938, 0.9987, 0.1848], ["O", 0.9534, 0.8401, 0.9394], ["O", 0.7003, 0.8943, 0.5364], ["Hf", 0.1128, 0.1265, 0.861], ["O", 0.339, 0.8748, 0.0181], ["Hf", 0.7419, 0.1486, 0.8374], ["Hf", 0.801, 0.3154, 0.5576], ["Sc", 0.9132, 0.1585, 0.0443], ["Hf", 0.5393, 0.6212, 0.8611], ["O", 0.4433, 0.533, 0.4323], ["O", 0.8995, 0.1331, 0.5423], ["O", 0.8541, 0.7925, 0.736], ["O", 0.7784, 0.0317, 0.9858], ["Hf", 0.2534, 0.3181, 0.0385], ["O", 0.1289, 0.6644, 0.8368], ["O", 0.1939, 0.4478, 0.7773], ["Sc", 0.4175, 0.0879, 0.0326], ["Sc", 0.8502, 0.7665, 0.3534], ["O", 0.7113, 0.9807, 0.3212]]}, "run_times": ["r²SCAN and HSE06 on the channel in our DFT code, 2 runs (3 to 12 atoms): 22 to 28 s each on 16 vCPUs (AMD EPYC, Intel Xeon).", "melt, quench and vibrations of the glass with PET-MAD, 6 runs (99 atoms): 1,914 to 2,050 s each on 4 vCPUs (AMD EPYC).", "r²SCAN relaxation of the glass in our DFT code, 6 runs (99 atoms): 105 to 473 s each on 16 vCPUs (AMD EPYC, Intel Xeon).", "levels of the glass in our DFT code, once with HSE06 and twice with dielectric-dependent PBE0, 6 runs (99 atoms): 345 to 867 s each on 16 vCPUs (AMD EPYC, Intel Xeon).", "melt and quench of the film with PET-MAD, 16 runs (122 atoms): 690 to 2,451 s each on 4 vCPUs (AMD EPYC, Intel Xeon).", "relaxation of the sheet on the film with PET-MAD and D3, 16 runs (158 atoms): 402 to 726 s each on 4 vCPUs (AMD EPYC).", "r²SCAN+rVV10 relaxation of the stack in our DFT code, 16 runs (158 atoms): 66 to 198 s each on 16 vCPUs (AMD EPYC, Intel Xeon)."]}